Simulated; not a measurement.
{"series": "Single impacts of Ar at 25 eV on bare anatase TiO₂(101), along the normal", "what_changes": "the aim", "about": "These values are gathered from the members' own records, and the series may have further members that aren't given here. A pair of members is compared in the methods that have both. The methods disagree on it if two put it in opposite orders, each by more than any stated margin, and it's otherwise too close to tell if one is within that margin. Signs are counted likewise. A percentage is null where the mean size is within the margin. Agreement between methods doesn't show that they're right.", "quantities": [{"quantity": "the share of its energy that the projectile takes away, in %", "methods_and_checks": ["Each value is from one trajectory of a neutral atom into a slab at rest, by Born–Oppenheimer dynamics in VASP in the functional that is named. It hasn't been checked against measurements. The periodic cells are small, which can change what leaves and the damage. Such cells were tested against much larger ones with Ar, on a learned potential. Where either cell lost an atom off its top, both lost as many in about 70%. The counts of broken bonds differed by 28% of their mean. Bonds are judged by distance."], "members": [{"member": "a point 0.1 Å from the highest Ti atom", "note": "In r²SCAN: The Ar is reflected, and keeps 2.80 eV (11.2% of its energy). Nothing else leaves within 182 fs. Once relaxed, atoms of the slab that have moved by over 1 Å: 1 Ti (it began 0.9 Å beneath the host's top). The furthest move is 2.22 Å. Bonds between its remaining atoms that are broken: 3 Ti–O. New ones: 3 Ti–O (1.90 to 2.06 Å).", "r²SCAN": 11.2}, {"member": "point 1 of an evenly scattered sequence", "note": "In r²SCAN: The Ar is still trapped at the end, and once relaxed lies 1.8 Å beneath the host's top, 2.54 Å from the nearest Ti. Nothing leaves within 543 fs. Once relaxed, atoms of the slab that have moved by over 1 Å: 1 Ti and 4 O (the deepest began 3.5 Å beneath the host's top), of which 2 took a like atom's place. The furthest move is 3.01 Å. Bonds between its remaining atoms that are broken: 8 Ti–O. New ones: 4 Ti–O (1.79 to 2.16 Å). Its own record lists a doubt.", "r²SCAN": 0.0}]}, {"quantity": "the projectile's greatest depth beneath the host's highest atom, in Å", "methods_and_checks": ["Each value is from one trajectory of a neutral atom into a slab at rest, by Born–Oppenheimer dynamics in VASP in the functional that is named. It hasn't been checked against measurements."], "members": [{"member": "a point 0.1 Å from the highest Ti atom", "r²SCAN": -0.47}, {"member": "point 1 of an evenly scattered sequence", "note": "Its own record lists a doubt.", "r²SCAN": 2.61}]}, {"quantity": "the greatest kinetic energy of any of the slab's atoms, in eV", "methods_and_checks": ["Each value is from one trajectory of a neutral atom into a slab at rest, by Born–Oppenheimer dynamics in VASP in the functional that is named. It hasn't been checked against measurements."], "members": [{"member": "a point 0.1 Å from the highest Ti atom", "r²SCAN": 13.13}, {"member": "point 1 of an evenly scattered sequence", "note": "Its own record lists a doubt.", "r²SCAN": 9.3}]}, {"quantity": "the potential energy at the step with the greatest force on the projectile, in eV", "methods_and_checks": ["Single points in VASP on structures from one r²SCAN trajectory for each member, counted from the slab at rest and the projectile far away. All the methods share those structures, and what an impact leaves is partly chance, so their agreement doesn't make a jump between members a trend. No such energy has been checked against a measurement."], "members": [{"member": "a point 0.1 Å from the highest Ti atom", "r²SCAN": 15.55, "r²SCAN+rVV10": 15.38, "PBEsol": 14.77, "RPBE": 16.26}, {"member": "point 1 of an evenly scattered sequence", "note": "Its own record lists a doubt.", "r²SCAN": 11.64, "r²SCAN+rVV10": 11.43, "PBEsol": 10.77, "RPBE": 12.29, "HSE06": 11.82}], "agreement": {"margin": 0.2, "all methods": {"on_each_member's_sign": {"agree": 2, "disagree": 0}, "on_each_pair's_order": {"agree": 1, "disagree": 0}}, "r²SCAN+rVV10 against r²SCAN": {"on_each_member's_sign": {"agree": 2, "disagree": 0}, "on_each_pair's_order": {"agree": 1, "disagree": 0}, "mean_difference": -0.19, "mean_absolute_difference_as_percent_of_the_mean_size": 1.4, "mean_absolute_difference_in_changes_between_members_as_percent_of_their_mean_size": 1.0}, "PBEsol against r²SCAN": {"on_each_member's_sign": {"agree": 2, "disagree": 0}, "on_each_pair's_order": {"agree": 1, "disagree": 0}, "mean_difference": -0.825, "mean_absolute_difference_as_percent_of_the_mean_size": 6.1, "mean_absolute_difference_in_changes_between_members_as_percent_of_their_mean_size": 2.3}, "RPBE against r²SCAN": {"on_each_member's_sign": {"agree": 2, "disagree": 0}, "on_each_pair's_order": {"agree": 1, "disagree": 0}, "mean_difference": 0.68, "mean_absolute_difference_as_percent_of_the_mean_size": 5.0, "mean_absolute_difference_in_changes_between_members_as_percent_of_their_mean_size": 1.5}}}, {"quantity": "the lasting energy of the relaxed slab and of all that left it, in eV", "methods_and_checks": ["Single points in VASP on structures from one r²SCAN trajectory for each member, counted from the slab at rest and the projectile far away. All the methods share those structures, and what an impact leaves is partly chance, so their agreement doesn't make a jump between members a trend. No such energy has been checked against a measurement. The periodic cells are small, which can change what leaves and the damage. Such cells were tested against much larger ones with Ar, on a learned potential. Where either cell lost an atom off its top, both lost as many in about 70%. The counts of broken bonds differed by 28% of their mean. Bonds are judged by distance."], "members": [{"member": "a point 0.1 Å from the highest Ti atom", "r²SCAN": 2.63, "r²SCAN+rVV10": 2.65, "PBEsol": 2.42, "RPBE": 2.1}, {"member": "point 1 of an evenly scattered sequence", "note": "Its own record lists a doubt.", "r²SCAN": 3.93, "r²SCAN+rVV10": 3.86, "PBEsol": 3.67, "RPBE": 3.83}], "agreement": {"margin": 0.3, "all methods": {"on_each_member's_sign": {"agree": 2, "disagree": 0}, "on_each_pair's_order": {"agree": 1, "disagree": 0}}, "r²SCAN+rVV10 against r²SCAN": {"on_each_member's_sign": {"agree": 2, "disagree": 0}, "on_each_pair's_order": {"agree": 1, "disagree": 0}, "mean_difference": -0.025, "mean_absolute_difference_as_percent_of_the_mean_size": 1.4, "mean_absolute_difference_in_changes_between_members_as_percent_of_their_mean_size": 6.9}, "PBEsol against r²SCAN": {"on_each_member's_sign": {"agree": 2, "disagree": 0}, "on_each_pair's_order": {"agree": 1, "disagree": 0}, "mean_difference": -0.235, "mean_absolute_difference_as_percent_of_the_mean_size": 7.2, "mean_absolute_difference_in_changes_between_members_as_percent_of_their_mean_size": 3.8}, "RPBE against r²SCAN": {"on_each_member's_sign": {"agree": 2, "disagree": 0}, "on_each_pair's_order": {"agree": 1, "disagree": 0}, "mean_difference": -0.315, "mean_absolute_difference_as_percent_of_the_mean_size": 9.6, "mean_absolute_difference_in_changes_between_members_as_percent_of_their_mean_size": 33.1}}}]}